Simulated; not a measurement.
{"formula": "Li2In2SiSe6", "space_group": "Cc", "property": "relaxed structure and ground state", "method": {"name": "RPBE", "program": "dft", "in_general": "The crystal is relaxed with density functional theory in a plane-wave PAW code, using RPBE, a GGA functional, with spin. DFT starts from a learned potential's guess (PET-MAD or PET-OMat) where that lies near the starting structure, and from the starting structure too where the guess goes far. A few collinear magnetic orders are tried wherever a moment survives, and the relaxation keeps the starting symmetry unless such an order lowers it. All this is at 0 K, for perfectly ordered crystals, without zero-point energy, spin–orbit coupling, a Hubbard U or long-range dispersion forces."}, "structure": {"cell": {"a": 13.097, "b": 7.714, "c": 13.041, "beta": 109.42}, "sites": [["Li", "4a", 0, 0.1046, 0], ["Li", "4a", 0.2069, 0.2957, 0.6613], ["In", "4a", 0.0149, 0.4068, 0.3073], ["In", "4a", 0.3442, 0.0634, 0.005], ["Si", "4a", 0.2707, 0.2251, 0.2486], ["Se", "4a", 0.0126, 0.2569, 0.4902], ["Se", "4a", 0.2006, 0.2483, 0.063], ["Se", "4a", 0.2053, 0.0203, 0.8024], ["Se", "4a", 0.2197, 0.4711, 0.3202], ["Se", "4a", 0.3929, 0.2292, 0.6189], ["Se", "4a", 0.4562, 0.2425, 0.3054]], "relaxed_in": "RPBE", "starting_structure": "a measured one from the Crystallography Open Database", "before_relaxation": {"space_group": "Cc", "cell": {"a": 12.621, "b": 7.379, "c": 12.58, "beta": 109.7}, "sites": [["Li", "4a", 0, 0.099, 0], ["Li", "4a", 0.2094, 0.312, 0.6569], ["In", "4a", 0.0208, 0.4053, 0.3112], ["In", "4a", 0.3433, 0.0672, 0.0079], ["Si", "4a", 0.2745, 0.2318, 0.2524], ["Se", "4a", 0.0157, 0.2563, 0.4948], ["Se", "4a", 0.1995, 0.2632, 0.0634], ["Se", "4a", 0.2034, 0.0186, 0.8032], ["Se", "4a", 0.2287, 0.4793, 0.3331], ["Se", "4a", 0.3962, 0.2323, 0.6213], ["Se", "4a", 0.4631, 0.2473, 0.3029]]}}, "values": {"volume_Å3_per_atom": 28.24, "density_g_per_cm3": 3.98, "formation_energy_eV_per_atom": -0.729, "band_gap_eV": 1.61, "least_direct_gap_eV": 1.61, "magnetic_order": "none"}, "measured": ["Measured at an unlisted temperature: a = 12.621 Å, b = 7.379 Å, c = 12.580 Å and β = 109.70° (Yin et al., Inorganic Chemistry, 2012; COD 4329225). The relaxed volume is 12.7% larger. In the measured cell, the relaxed fractional coordinates put every atom within 0.15 Å of its measured place."], "notes_on_the_results": {"notes": ["Relaxed Li₂In₂SiSe₆: space group Cc, 22 atoms in the primitive cell, 28.24 Å³ per atom, 3.98 g/cm³", "Neighbours: Li1 has 4 Se at 2.68 to 2.80 Å [LiSe₄, with angles of 89 to 123°]. Li2 has 4 Se at 2.71 to 2.82 Å [LiSe₄, with angles of 91 to 119°]. In1 and In2 have 4 Se at 2.66 to 2.70 Å [InSe₄ tetrahedron, angles 92 to 118°]. Si has 4 Se at 2.28 to 2.31 Å [SiSe₄ tetrahedron, angles 104 to 114°]. Se1 and Se5 have 2 In at 2.66 to 2.67 Å and 2 Li at 2.72 to 2.80 Å. Se2, Se3, Se4 and Se6 have 1 Si at 2.28 to 2.31 Å, 1 In at 2.66 to 2.70 Å and 1 Li at 2.68 to 2.82 Å. The shortest In–Si distance is 3.82 Å, Li–Si 3.87 Å and In–In 3.94 Å.", "DFT ends in this structure both from the starting structure and from a learned potential's guess.", "Formation energy: −0.729 eV per atom, from bcc Li (space group Im-3m), tetragonal In (space group I4/mmm), Si (space group Fd-3m) and trigonal Se (space group P3_121).", "Magnetism: no moments survive from a start with parallel spins.", "Band gap (RPBE): 1.61 eV, direct, at Γ."]}, "run_times": {"this_calculation": ["The learned potential PET-MAD, first guess at the structure, which DFT may not use (22 atoms): 19 s on 4 vCPUs (AMD EPYC).", "RPBE single point, 3 runs (22 atoms): from 37 s (24 k-points, spin-polarised) to 48 s (18 k-points, spin-polarised) on 4 vCPUs (AMD EPYC), summing to 2.0 min.", "RPBE relaxation (22 atoms, 18 k-points, 8 steps): 20 s on 16 vCPUs (Intel Xeon).", "RPBE relaxation (22 atoms, 15 k-points, 6 steps): 31 s on 4 vCPUs (AMD EPYC).", "RPBE single point with band energies (22 atoms, 18 k-points, bands at 50 k-points): 26 s on 16 vCPUs (AMD EPYC).", "RPBE single point with band energies (22 atoms, 18 k-points, bands at 5 k-points): 23 s on 4 vCPUs (AMD EPYC).", "Together these used 25 vCPU-minutes."]}}